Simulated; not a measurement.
{"formula": "CoInTiSe3", "space_group": "P2_1/m", "property": "band gap and magnetic moments under pressure", "method": {"name": "r²SCAN, from cells of slightly less and more volume with the shape and atoms relaxed, at 0 K", "program": "dft", "known_error": "In our tests of r²SCAN on nine mostly stiff crystals without moments, the gap's dE/d ln V was on average 1.0 eV from the measured one and its dE/dP 7 meV per GPa, though a soft crystal's error per GPa can be many times that, and those tests say nothing of a magnet's slopes."}, "notes": ["The remaining notes are on the crystal's structure and ground state.", "r²SCAN's large moments can open a gap in a chalcogenide or pnictide of Fe, Co or Ni that is really a metal, as FeSe is, though a real gap may also be over twice as wide.", "r²SCAN can choose the wrong magnetic order, or give one to a crystal that really has none.", "r²SCAN puts the magnetic metals Cr, Fe and Co too low in energy beside many of their compounds, so this crystal's energy above the hull may be too high."], "caution": "Some of these results are doubtful; see the notes after them.", "values": {"gap_slope_with_pressure_meV_per_GPa": -12.8, "gap_slope_with_log_volume_eV": 0.33, "least_direct_gap_slope_with_log_volume_eV": 0.83, "log_moment_slope_with_log_volume": 0.42, "hydrostatic_bulk_modulus_GPa": 25.5}, "structure": {"cell": {"a": 8.053, "b": 3.647, "c": 10.291, "beta": 114.52}, "sites": [["Co", "2e", 0.0723, 0.25, 0.112], ["In", "2e", 0.3124, 0.25, 0.7784], ["Ti", "2e", 0.7116, 0.25, 0.6719], ["Se", "2e", 0.0756, 0.25, 0.3424], ["Se", "2e", 0.5496, 0.25, 0.3849], ["Se", "2e", 0.7579, 0.25, 0.9284]], "relaxed_in": "r²SCAN", "starting_structure": "a calculated one from the Alexandria database"}, "ground_state": {"method": "r²SCAN", "program": "dft", "energy_above_hull_meV_per_atom": 94, "band_gap_eV": 0.53, "magnetic_order": "antiferromagnetic"}, "notes_on_the_results": {"notes": ["With 2% less and more volume (steps of 0.02 in ln V), and the shape and atoms relaxed, in the same magnetic order, the pressure changes by +0.57 and −0.45 GPa, which is a bulk modulus of 25.5 GPa. Each 1% of volume changes a by 0.48%, b by 0.16% and c by 0.58%, and the angles too.", "The r²SCAN gap changes by −4 meV when squeezed and by +9 meV when stretched, so dE/d ln V is 0.33 eV and dE/dP is −12.8 meV per GPa. The two sides differ, so that slope is rough.", "The least direct gap changes by −16 meV when squeezed and by +17 meV when stretched, so its dE/d ln V is 0.83 eV and its dE/dP is −32.6 meV per GPa.", "The integral of the spin density's size, which is 0.38 μB per atom, changes by −0.88% when squeezed and by +0.80% when stretched, so d ln m/d ln V is 0.42.", "A slope of under 1 eV in the volume is within the method's error, so even its sign is unsure.", "The remaining notes are on the crystal's structure and ground state.", "The crystal's relaxation moved far from the starting structure.", "In its magnetic order, a distortion shifts atoms by up to 0.02 Å, which is averaged out in the structure that is given."]}, "run_times": {"this_property": ["r²SCAN relaxation in a fixed cell, 11 runs (48 atoms, 45 k-points, spin-polarised): from 2.1 min (3 steps) to 8.4 min (6 steps) on 16 vCPUs, summing to 56 min.", "r²SCAN single point with band energies, 3 runs (48 atoms, 45 k-points, spin-polarised): from 4.2 min (bands at 44 k-points) to 5.8 min (bands at 56 k-points) on 16 vCPUs (Intel Xeon), summing to 15 min.", "Together these used 19 vCPU-hours."]}}